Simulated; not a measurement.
{"formula": "Ba16Pt3Ag5", "space_group": "Cm", "property": "electric field gradients and quadrupole couplings", "method": {"name": "r²SCAN", "program": "our DFT code", "known_error": "In our tests on 74 crystals, 83 quadrupole couplings of various elements lay typically 10% from the measured ones, and within 25% four times in five, though small ones can be far off."}, "notes": ["The gradients are for atoms at rest. Vzz is the tensor's principal value of largest size. A coupling is the size of eQVzz/h, for the isotope's tabulated quadrupole moment Q (Stone, IAEA, INDC(NDS)-0833, 2021). A site's number counts its element's sites in the structure's order. The gradients are calculated with harder PAW data than usual, which can change the gradients at elements other than Pt by about a tenth.", "Spin–orbit coupling is left out, which can move the gradients at and beside Pt. In our tests it moved some heavy elements' by next to nothing, and Bi's in Bi₂Se₃ by over half."], "caution": "Some of these results are doubtful; see the notes after them.", "values": {"sites": {"Ba1": {"Vzz_1e21_V_per_m2": 1.52, "asymmetry": 0.39, "isotope": "137Ba", "quadrupole_coupling_size_MHz": 8.69, "highest_NQR_line_MHz": 4.45}, "Ba2": {"Vzz_1e21_V_per_m2": 2.08, "asymmetry": 0.56, "isotope": "137Ba", "quadrupole_coupling_size_MHz": 11.9, "highest_NQR_line_MHz": 6.24}, "Ba3": {"Vzz_1e21_V_per_m2": 5.92, "asymmetry": 0.74, "isotope": "137Ba", "quadrupole_coupling_size_MHz": 33.8, "highest_NQR_line_MHz": 18.4}, "Ba4": {"Vzz_1e21_V_per_m2": 2.22, "asymmetry": 0.76, "isotope": "137Ba", "quadrupole_coupling_size_MHz": 12.7, "highest_NQR_line_MHz": 6.91}, "Ba5": {"Vzz_1e21_V_per_m2": 1.25, "asymmetry": 0.5, "isotope": "137Ba", "quadrupole_coupling_size_MHz": 7.15, "highest_NQR_line_MHz": 3.72}, "Ba6": {"Vzz_1e21_V_per_m2": 1.01, "asymmetry": 0.55, "isotope": "137Ba", "quadrupole_coupling_size_MHz": 5.77, "highest_NQR_line_MHz": 3.03}, "Ba7": {"Vzz_1e21_V_per_m2": 1.42, "asymmetry": 0.4, "isotope": "137Ba", "quadrupole_coupling_size_MHz": 8.11, "highest_NQR_line_MHz": 4.16}, "Ba8": {"Vzz_1e21_V_per_m2": -6.21, "asymmetry": 0.42, "isotope": "137Ba", "quadrupole_coupling_size_MHz": 35.4, "highest_NQR_line_MHz": 18.2}, "Ba9": {"Vzz_1e21_V_per_m2": -5.82, "asymmetry": 0.82, "isotope": "137Ba", "quadrupole_coupling_size_MHz": 33.2, "highest_NQR_line_MHz": 18.4}, "Ba10": {"Vzz_1e21_V_per_m2": -1.07, "asymmetry": 0.75, "isotope": "137Ba", "quadrupole_coupling_size_MHz": 6.1, "highest_NQR_line_MHz": 3.32}, "Ba11": {"Vzz_1e21_V_per_m2": -0.9, "asymmetry": 0.71, "isotope": "137Ba", "quadrupole_coupling_size_MHz": 5.12, "highest_NQR_line_MHz": 2.77}, "Ba12": {"Vzz_1e21_V_per_m2": -5.52, "asymmetry": 0.8, "isotope": "137Ba", "quadrupole_coupling_size_MHz": 31.5, "highest_NQR_line_MHz": 17.4}, "Ag1": {"Vzz_1e21_V_per_m2": -1.31, "asymmetry": 0.17}, "Ag2": {"Vzz_1e21_V_per_m2": -1.09, "asymmetry": 0.55}, "Ag3": {"Vzz_1e21_V_per_m2": 1.39, "asymmetry": 0.68}, "Ag4": {"Vzz_1e21_V_per_m2": 1.84, "asymmetry": 0.59}}}, "structure": {"cell": {"a": 16.462, "b": 9.371, "c": 15.41, "beta": 89.91}, "sites": [["Ba", "2a", 0, 0, 0], ["Ba", "2a", 0.0024, 0, 0.4959], ["Ba", "2a", 0.1533, 0, 0.2206], ["Ba", "2a", 0.3152, 0, 0.7274], ["Ba", "2a", 0.4829, 0, 0.4811], ["Ba", "2a", 0.5022, 0, 0.9939], ["Ba", "2a", 0.6509, 0, 0.2219], ["Ba", "2a", 0.8325, 0, 0.7394], ["Ba", "4b", 0.0815, 0.2389, 0.7247], ["Ba", "4b", 0.2291, 0.2571, 0.9907], ["Ba", "4b", 0.2411, 0.2322, 0.4879], ["Ba", "4b", 0.4203, 0.2522, 0.2263], ["Pt", "2a", 0.1609, 0, 0.6078], ["Pt", "4b", 0.0758, 0.251, 0.1094], ["Ag", "2a", 0.3246, 0, 0.3451], ["Ag", "2a", 0.6583, 0, 0.8496], ["Ag", "2a", 0.8247, 0, 0.1102], ["Ag", "4b", 0.4084, 0.2488, 0.6111]], "relaxed_in": "r²SCAN", "starting_structure": "a calculated one from the Alexandria database"}, "ground_state": {"method": "r²SCAN", "program": "our DFT code", "energy_above_hull_meV_per_atom": 41, "magnetic_order": "none"}, "notes_on_the_results": {"notes": ["By Löwdin's projections, Pt1's d orbitals hold 9.18 electrons, and dxy + dx²−y² − (dxz + dyz)/2 − dz² is 0.00, with z along the axis of Vzz; Pt2's d orbitals hold 9.19 electrons, and dxy + dx²−y² − (dxz + dyz)/2 − dz² is +0.02, with z along the axis of Vzz. These counts move charge from anions to cations, so they compare only between sites with like neighbours, and to about 0.03 electron. A positive imbalance makes Vzz more positive, but uneven p orbitals, which aren't counted, often outweigh it.", "The gradient at Pt1 and Pt2 is what is left of large parts that cancel. In our repeats of gradients over 0.3 × 10²¹ V/m² that passed our other checks, our DFT code's and VASP's sizes differed by over a quarter at 3 of 36 sites of Pd and 12 of 55 of Pt.", "At Ba1, Ba2, Ba3, Ba4, Ba5, Ba6, Ba7, Ba8, Ba9, Ba10, Ba11, Ba12, Ag1, Ag2, Ag3 and Ag4, a coarser mesh of k-points may change the gradient by up to a quarter, or by 0.04 × 10²¹ V/m² where it is small.", "Where the asymmetry is near 1, Vzz's sign and axis say little."]}, "run_times": {"this_property": ["Our DFT code, r²SCAN single point with electric field gradients, 2 runs (24 atoms, 800 eV cutoff): 12 min (96 k-points) and 17 min (180 k-points) on 16 vCPUs (Intel Xeon).", "Our DFT code, r²SCAN single point (24 atoms, 96 k-points): 2.9 min on 16 vCPUs (Intel Xeon).", "Together these used 8.3 vCPU-hours."]}}